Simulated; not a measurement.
{"formula": "Tl2PaOs3O12", "space_group": "R-3m", "property": "magnetic ground state among collinear orders", "method": {"name": "r²SCAN", "program": "dft", "known_error": "On compounds of Ce, Yb and the actinides in our tests, it told rightly whether a magnet has a net moment or is an antiferromagnet in 29 of 41, and gave moments to 30 of 43 that have no magnetic order. Its competing phases and elements may have used any of our builds. Put on one zero, their energies agreed within 0.13 meV per atom in nine of ten, but about one magnetic run in fifty ended in another state."}, "notes": ["The values leave out spin–orbit coupling.", "Few compounds of Pa have been made, so a missing competing phase is likelier than usual.", "This is the lowest state found from seven collinear starts."], "values": {"magnetic_order": "none", "kind_of_order_is_decided_in_this_method": true, "net_moment_μB_per_formula_unit": 0.0}, "structure": {"cell": {"a": 7.189, "c": 18.799}, "sites": [["Tl", "6c", 0, 0, 0.3456], ["Pa", "3a", 0, 0, 0], ["Os", "9d", 0.5, 0, 0.5], ["O", "18h", 0.1239, 0.8761, 0.1755], ["O", "18h", 0.1455, 0.8545, 0.936]], "relaxed_in": "r²SCAN", "starting_structure": "a calculated one from the Alexandria database"}, "ground_state": {"method": "r²SCAN", "program": "dft", "energy_above_hull_meV_per_atom": 63}}